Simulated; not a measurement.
{"formula": "PbO2", "space_group": "Pa-3", "property": "barrier to an atom's migration", "of": {"atom": "O", "mechanism": "vacancy", "path": "the easiest"}, "method": {"name": "r²SCAN in a supercell, on paths from nudged elastic bands in the learned potential PET-MAD", "program": "The DFT code, with UPET 0.3.1 and ASE 3.30 for the paths", "known_error": "Nonmetals' vacancies in metals weren't tested against measurements, but plain r²SCAN missed 15 measured barriers of other vacancies by 0.12 eV on average."}, "notes": ["The barrier is the least energy, above the lowest form of one isolated vacancy, at which the hops that were found join into an endless path. The energy to make the vacancy, its binding to other defects, and zero-point motion are left out.", "The supercell has 48 atoms and repeats every 9.3 Å, with the crystal's lattice held. The vacancy is neutral, since the crystal comes out as a metal. If the real one has a gap, its vacancy may be charged, and have another barrier.", "The potential's own figures and the size corrections come from structures that the learned potential PET-MAD relaxed and DFT didn't. The potential was trained on r²SCAN.", "Each energy has its own size correction, for the strain between the defect and its periodic copies, which the potential finds in a cell of 192 atoms.", "The search follows a limited number of forms and hops, and can miss a lower path.", "Fixed settings of the search for hops, unless a run says otherwise: BFGS relaxes the defect's forms to 0.015 eV/Å or for 150 steps, whichever comes first. Each hop is first relaxed halfway along, in up to 5 of the roomiest ways past the atoms in between. Only hops that may bear on a barrier, and a few more, get a band, by one of those ways. Another way gets one only if its middle lies below that band's top, so a lower way can be missed. A band starts with 5 to 9 images between its ends, and has springs of 1 eV/Å² and the improved tangent. FIRE moves it to 0.3 eV/Å or for 25 steps, and then, with its top image climbing and looser limits for the others, to 0.04 eV/Å or for 80 steps. A band that passes a resting place is split there. A top image that hasn't settled is then moved on its own, by BFGS. A hop is given up if its ends relax to other places, if over 0.12 eV/Å is left on its top image, or if an atom jumps over 2.2 Å between images. In a larger cell BFGS relaxes each form and saddle to 0.01 eV/Å or for 110 steps, with a saddle kept from moving along its unstable mode, or along its band if none is found. It counts as lost there if its fastest atom's distance to one of its 4 nearest neighbours changes by over 0.3 Å. Any band still running 120 minutes into the search is stopped, and so is any relaxation at 180 minutes.", "Fixed settings of the denser bands in PET-MAD: up to 12 hops that still have no saddle, and may decide the easiest path or the barrier that was asked for, get such bands from two starts, and keep the lower. Those have 7 to 35 images between their ends, whatever number the run has set, and springs of 5 eV/Å². FIRE moves them whole for up to 250 steps, and only then do their top images climb, by BFGS. They are given up 220 minutes into the search, and in this potential the search's other two limits on time are 180 minutes longer than usual.", "Fixed settings of DFT's correction of a hop: it takes up to 10 quasi-Newton steps, which start from the potential's force constants and move no atom over 0.2 Å. They end once the next is predicted to change the energy by under 0.02 eV, or 0.06 after the last that is allowed, and that change is added. A saddle whose first forces reach 0.15 eV/Å (rms) is also tested by a step off it, if any step is left.", "The values leave out spin–orbit coupling."], "caution": "The crystal's structure or ground state is in some doubt; see the notes after the results.", "values": {"barrier_eV": 0.35, "path_crosses_the_crystal": "in all three directions", "hops_calculated_in_DFT": [{"between": "two O sites", "length_Å": 2.84, "saddle_above_the_lowest_form_eV": 0.35}], "neighbours_of_the_moving_atom": {"at_the_limiting_saddle": "2 Pb at 2.08 to 2.14 Å and 6 O at 2.68 to 3.05 Å", "nearest_other_atom_there": "Pb at 2.69 Å", "nearest_Pb_there_had_they_not_moved": "1.89 to 2.15 Å", "nearest_Pb_when_it_is_on_its_lattice_site": "3 at 2.19 Å"}, "size_correction_in_the_barrier_eV": -0.13, "by_the_learned_potential_alone": {"barrier_eV": 0.4, "energies_along_the_limiting_hop_without_size_correction_eV": [0.0, 0.07, 0.21, 0.41, 0.53, 0.22, 0.0], "limiting_hop_bows_by_Å": 0.3}}, "structure": {"cell": {"a": 5.367}, "sites": [["Pb", "4a", 0, 0, 0], ["O", "8c", 0.3369, 0.3369, 0.3369]], "relaxed_in": "r²SCAN", "starting_structure": "a calculated one from the Materials Cloud three-dimensional crystals database, as copied in the data set Massive Atomic Diversity"}, "ground_state": {"method": "r²SCAN", "program": "dft", "energy_above_hull_meV_per_atom": 35, "magnetic_order": "none"}, "notes_on_the_results": {"notes": ["For the vacancy, DFT's energy is that of a structure which the potential relaxed and DFT didn't, since DFT's forces on it were already small.", "On the potential's vacancy and saddle, r²SCAN found forces of 0.08 eV/Å (rms). Relaxing the saddle in r²SCAN moved atoms by up to 0.06 Å. That took 1 step for the saddle.", "Of 3 candidate hops, the potential has a finished band for 1. Those with no finished band include one of 3.34 Å, whose roughly relaxed middle lies at 1.37 eV.", "In the supercell the potential has 0.53 eV for the saddle that limits its own easiest path, and on the same structures, with no atom moved, a second potential, PET-OMat, has 0.58 eV.", "The remaining notes are on the crystal's structure and ground state.", "The crystal lies 35 meV per atom above another structure of this formula, a measured one (COD 9014175) in space group P4_2/mnm.", "The ground state's bands, in r²SCAN, touch or overlap only slightly, and that functional can close a real gap."]}, "run_times": {"this_property": ["The learned potential PET-MAD, relaxations and nudged elastic bands for a vacancy's hops, then single points of the smaller cell in PET-OMat (47 atoms, at least 1 path, minima and saddles relaxed again with 191 atoms): 2.2 min on 16 vCPUs (AMD EPYC).", "The learned potential PET-MAD, finite-difference Hessian to precondition DFT's steps, 2 runs (47 atoms): 27 s each on 4 vCPUs (Intel Xeon).", "r²SCAN single point, 2 runs (47 atoms, 5×5×5 k-mesh): 98 s to 1.8 min each on 16 vCPUs (AMD EPYC).", "r²SCAN single point (47 atoms, 5×5×5 k-mesh): 84 s on 16 vCPUs (AMD EPYC).", "Together these used 1.9 vCPU-hours."]}}